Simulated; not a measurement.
{"formula": "TmAu2", "space_group": "I4/mmm", "property": "relaxed structure and ground state", "method": {"name": "PBE", "program": "our DFT code", "in_general": "The crystal is relaxed with density functional theory in our DFT code, a plane-wave PAW code, using PBE, a GGA functional, with spin. DFT starts from a learned potential's guess (PET-MAD or PET-OMat) where that lies near the starting structure, and from the starting structure too where the guess goes far. A few collinear magnetic orders are tried wherever a moment survives, and the relaxation keeps the starting symmetry unless such an order lowers it. All this is at 0 K, for perfectly ordered crystals, without zero-point energy, spin–orbit coupling, a Hubbard U or long-range dispersion forces.", "caveats": ["Holding 4f in the core can leave false steps in formation energy against La and Lu, which keep it in the valence. We haven't measured them in PBE. A frozen 4f shell overstates the lanthanides' contraction. In our r²SCAN tests against measured cells, insulators' volumes were typically 2% too large with Pr or Nd and 1 to 2% too small with Dy to Tm, against 0.5% too large with Y, La or Lu.", "Our PAW files hold the 4f electrons of Tm in the core, as those of a trivalent ion, so its 4f moments and levels are left out unless a method treats that shell by name."]}, "notes": ["Tm is calculated as trivalent, with its 4f electrons held in the core, so their moment and levels are left out. Its PAW file is pslibrary's, regenerated by Quantum ESPRESSO 7.5's atomic code with an added f projector that was set by agreement with VASP.", "Holding 4f in the core can leave false steps in formation energy against La and Lu, which keep it in the valence. We haven't measured them in PBE. A frozen 4f shell overstates the lanthanides' contraction. In our r²SCAN tests against measured cells, insulators' volumes were typically 2% too large with Pr or Nd and 1 to 2% too small with Dy to Tm, against 0.5% too large with Y, La or Lu."], "structure": {"cell": {"a": 3.702, "c": 8.988}, "sites": [["Tm", "2a", 0, 0, 0], ["Au", "4e", 0, 0, 0.3357]], "relaxed_in": "PBE", "starting_structure": "a measured one from the Crystallography Open Database", "before_relaxation": {"space_group": "I4/mmm", "cell": {"a": 3.644, "c": 8.896}, "sites": [["Tm", "2a", 0, 0, 0], ["Au", "4e", 0, 0, 0.333]]}}, "values": {"volume_Å3_per_atom": 20.53, "density_g_per_cm3": 15.18, "formation_energy_eV_per_atom": -0.899, "band_gap_eV": 0.0, "magnetic_order_without_4f_moments": "none"}, "measured": ["Measured at an unlisted temperature: a = 3.644 Å and c = 8.896 Å (Atoji, The Journal of Chemical Physics, 1970; COD 1510472). The relaxed volume is 4.3% larger. In the measured cell, the relaxed fractional coordinates put every atom within 0.03 Å of its measured place."], "notes_on_the_results": {"notes": ["Relaxed TmAu₂: space group I4/mmm, 3 atoms in the primitive cell, 20.53 Å³ per atom, 15.18 g/cm³", "Neighbours: Tm has 10 Au (8 at 3.01 and 2 at 3.02 Å). Au has 5 Au (1 at 2.95 and 4 at 3.04 Å) and 5 Tm (4 at 3.01 and 1 at 3.02 Å). The shortest Tm–Tm distance is 3.70 Å.", "Formation energy: −0.899 eV per atom, from hcp Tm (space group P6_3/mmc) and fcc Au (space group Fm-3m).", "Magnetism: no moments. No lower state came from starting with parallel spins. Tm's 4f moment is left out, since its 4f electrons are held in the core.", "Band gap (PBE): none, so it is a metal. The density of states at the Fermi level, averaged over about 0.1 eV, is 0.34 per eV per atom."]}, "run_times": {"this_calculation": ["Our DFT code, PBE single point, 4 runs (3 atoms): from 2 s (147 k-points, spin-polarised) to 4 s (512 k-points, spin-polarised, light settings) on 4 vCPUs (AMD EPYC), summing to 11 s.", "Our DFT code, PBE relaxation, 2 runs (3 atoms): 26 s (3,888 k-points, 5 steps) and 28 s (600 k-points, 7 steps) on 4 vCPUs.", "Our DFT code, PBE single point with band energies (3 atoms, 864 k-points, bands at 336 k-points): 6 s on 4 vCPUs (AMD EPYC).", "Together these used 4.7 vCPU-minutes."]}}